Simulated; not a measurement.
{"formula": "Sc2Co", "space_group": "I4/mcm", "property": "relaxed structure and ground state", "method": {"name": "HSEsol", "program": "dft", "in_general": "The crystal is relaxed with density functional theory in a plane-wave PAW code, using HSEsol, a hybrid of PBEsol with a quarter of exact exchange at short range, with spin. DFT starts from a learned potential's guess (PET-MAD or PET-OMat) where that lies near the starting structure, and from the starting structure too where the guess goes far. A few collinear magnetic orders are tried wherever a moment survives, and the relaxation keeps the starting symmetry unless such an order lowers it. All this is at 0 K, for perfectly ordered crystals, without zero-point energy, spin–orbit coupling, a Hubbard U or long-range dispersion forces. Here r²SCAN relaxes each crystal first and searches its magnetic orders. HSEsol then relaxes it again on a coarser k-mesh, and its energy is corrected to the usual mesh by the change that r²SCAN shows between the two. In HSE06, where we tested it, that leaves an error of about 2 meV per atom in an insulator, and up to 20 in a metal. Where both functionals give a crystal no moments and a gap of over 0.15 eV, and r²SCAN shows that the coarser mesh displaces its structure, that is corrected in the same way.", "caveats": ["In a magnetic alloy or element, HSEsol has several states of the d orbitals, and one of lower symmetry may lie below this one. In our tests in HSE06 one did in four of eight such metals, by 0.04 to 0.21 eV per atom.", "The hcp Co that was compared keeps the crystal's symmetry. In our tests in HSE06, a state of its d orbitals with lower symmetry lay up to 0.11 eV per atom below that, though still above fcc Co.", "HSEsol keeps HSE06's screening length, which HSE06's authors chose partly by its agreement with 13 solids' measured band gaps."]}, "notes": ["In a magnetic alloy or element, HSEsol has several states of the d orbitals, and one of lower symmetry may lie below this one. In our tests in HSE06 one did in four of eight such metals, by 0.04 to 0.21 eV per atom.", "HSEsol began from r²SCAN's result, and ran on a coarser k-mesh. Its energy is corrected to the usual mesh by the change that r²SCAN shows between the two, which in a metal leaves it uncertain by 5 to 20 meV per atom.", "The hcp Co that was compared keeps the crystal's symmetry. In our tests in HSE06, a state of its d orbitals with lower symmetry lay up to 0.11 eV per atom below that, though still above fcc Co."], "structure": {"cell": {"a": 6.312, "c": 5.692}, "sites": [["Sc", "8h", 0.1797, 0.6797, 0], ["Co", "4a", 0, 0, 0.25]], "relaxed_in": "HSEsol", "starting_structure": "a measured one from the Crystallography Open Database", "before_relaxation": {"space_group": "I4/mcm", "cell": {"a": 6.377, "c": 5.618}, "sites": [["Sc", "8h", 0.1744, 0.6744, 0], ["Co", "4a", 0, 0, 0.25]]}}, "values": {"volume_Å3_per_atom": 18.9, "density_g_per_cm3": 4.36, "formation_energy_eV_per_atom": -0.089, "band_gap_eV": 0.0, "magnetic_order": "antiferromagnetic", "net_spin_moment_μB_per_formula_unit": 0.0, "largest_atomic_spin_moment_μB": 1.46}, "measured": ["Measured at an unlisted temperature: a = 6.377 Å and c = 5.618 Å (Havinga et al., Journal of the Less-Common Metals 27, 169, 1972; COD 1524513). The relaxed volume is 0.7% smaller. In the measured cell, the relaxed fractional coordinates put every atom within 0.05 Å of its measured place."], "notes_on_the_results": {"notes": ["Relaxed Sc₂Co: space group I4/mcm, 6 atoms in the primitive cell, 18.90 Å³ per atom, 4.36 g/cm³", "Neighbours: Sc has 4 Co at 2.72 Å and 11 Sc at 3.11 to 3.64 Å. Co has 8 Sc at 2.72 Å and 2 Co at 2.85 Å.", "Formation energy: −0.089 eV per atom, from hcp Sc (space group P6_3/mmc, ferromagnetic in the lowest state that our search found in HSEsol, unlike the real metal) and ferromagnetic fcc Co (space group Fm-3m; HSEsol puts this form 172 meV per atom lower than hcp Co).", "Magnetism: antiferromagnetic, with no net moment. Spins are opposed in all of the Co–Co pairs at 2.85 Å. The spins form alternating (001) layers, 2.8 Å apart. The moments within atomic spheres, whose radii are about 0.4 of each atom's shortest bond and so grow with it, are Co ±1.46 μB. This order is the lowest that a search in r²SCAN found from 17 collinear starts.", "r²SCAN had relaxed the crystal to 18.74 Å³ per atom.", "Band gap (HSEsol): none, so it is a metal."]}, "run_times": {"this_calculation": ["r²SCAN single point, 24 runs: from 3 s (6 atoms, 7×7×7 k-mesh, light settings) to 74 s (6 atoms, 7×7×7 k-mesh, spin-polarised, light settings) on 4 vCPUs, summing to 8.4 min.", "r²SCAN single point, 3 runs (12 atoms, spin-polarised): from 11 s (144 k-points, light settings) to 23 s (384 k-points) on 16 vCPUs (Intel Xeon), summing to 55 s.", "r²SCAN single point (12 atoms, 144 k-points, spin-polarised, light settings): 3 s on one H100 GPU.", "r²SCAN relaxation (6 atoms, 7×7×7 k-mesh, spin-polarised, 5 steps): 14 s on 16 vCPUs (AMD EPYC).", "r²SCAN relaxation (12 atoms, 180 k-points, spin-polarised, 5 steps): 4 s on one H100 GPU.", "r²SCAN relaxation (6 atoms, 7×7×7 k-mesh, spin-polarised, 5 steps): 31 s on 4 vCPUs (AMD EPYC 9R45).", "HSEsol single point, 4 runs (spin-polarised): from 3.3 min (6 atoms, 108 k-points) to 6.7 min (12 atoms, 54 k-points) on 16 vCPUs, summing to 21 min.", "HSEsol single point, with its SCF unconverged (6 atoms, 108 k-points, spin-polarised): 36 s on 16 vCPUs (Intel Xeon).", "HSEsol relaxation, 2 runs (spin-polarised): 12 min (6 atoms, 108 k-points, 8 steps) and 30 min (12 atoms, 54 k-points, 6 steps) on 16 vCPUs (Intel Xeon).", "Together these used 18 vCPU-hours and 7 s of an H100."]}}